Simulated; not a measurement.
{"formula": "TaNbSe", "space_group": "P4/nmm", "property": "optical response and colour of a metal", "method": {"name": "r²SCAN+rVV10", "program": "dft", "known_error": "In our tests on 21 metals, its reflectance near 633 nm missed the measured one by 4 percentage points in the median, but by 19 to 28 in copper, TiN and AuAl₂, and in an earlier test by 38 in VN."}, "notes": ["The spectrum is that of independent particles, without local fields or spin–orbit coupling. The free electrons' damping isn't calculated, but taken as 0.1 eV. The transitions between bands are smeared by 0.1 eV, and their lifetimes, which would smooth peaks and dips, are left out.", "A reflectance is a flat surface's at normal incidence, and the colour is that of its mirror reflection in daylight. They and ε are means over polarisations. The film is free-standing and has that mean ε, and the sunlight is AM1.5G. The sphere is far smaller than the wavelength, and a value for a range is a mean over photon energy. The dip is the lowest clear local minimum from 390 to 750 nm, and its place is only rough.", "Local fields would change ε most for light polarised perpendicular to its layers.", "The lowest plasmon is taken as the first energy at which ε₁ rises through zero with an ε₂ under 2, or under 5 if that zero is sharp. The strongest peak of energy loss can lie far higher. Over 8 eV ε₁ often grazes zero, so the plasmon can be many eV wide, and another zero could have counted. Its energy hasn't been tested against measurement."], "values": {"unscreened_plasma_energy_of_free_electrons_eV": 3.11, "least_unscreened_plasma_energy_over_polarisations_eV": 2.37, "polarisation_of_plasmon_and_onset": "across c", "lowest_plasmon_eV": 21.78, "interband_onset_eV": null, "reflectance_percent": {"450 nm": 40, "550 nm": 48, "633 nm": 52, "650 nm": 54}, "permittivity_at_633_nm": {"ε1": -1.3, "ε2": 16}, "dip_in_reflectance": {"wavelength_nm": 440, "reflectance_percent": 39}, "interband_ε2": {"0.5 eV": 62, "0.75 eV": 35, "1 eV": 35, "1.25 eV": 47, "1.5 eV": 28, "2 eV": 16, "3 eV": 12, "5 eV": 11}, "plasmonic_quality_−ε1/ε2_at_633_nm": 0.08, "colour_CIELAB": {"L*": 75, "a*": 1, "b*": 8, "C*": 8}, "sunlight_absorbed_by_an_opaque_piece_percent": 44, "daylight_through_a_10_nm_film_percent": 30, "width_of_hyperbolic_range_eV": 0.0, "absorption_of_a_small_sphere_in_water_um2_per_um3": {"400 to 700 nm": 15, "700 to 1350 nm": 4.3}, "mean_interband_ε2_from_800_to_2500_nm": 39}, "structure": {"origin_choice": 2, "cell": {"a": 3.377, "c": 9.897}, "sites": [["Ta", "2c", 0.25, 0.25, 0.0775], ["Nb", "2c", 0.25, 0.25, 0.7547], ["Se", "2c", 0.25, 0.25, 0.3629]], "relaxed_in": "r²SCAN+rVV10", "starting_structure": "a calculated one from the Open Quantum Materials Database"}, "ground_state": {"method": "r²SCAN+rVV10", "program": "dft", "energy_above_hull_meV_per_atom": 0, "magnetic_order": "none"}, "notes_on_the_results": {"notes": ["The free electrons' plasma energy is 3.11 eV (3.4 across c and 2.4 along c). The plasmon is given for light polarised across c, where the crystal conducts best. That polarisation's ε₁ first rises through zero at 0.89 eV, but with an ε₂ of 37 that is too damped to count as a plasmon. The lowest zero that is sharp, or has little loss, is the plasmon at 21.78 eV.", "Up to 8 eV, the mean ε₂ of the transitions between bands has local peaks of 47 at 1.2 eV and 15 at 4.1 eV. For light polarised across c, the ε₂ of the transitions between bands is already over 1 at 0.3 eV, the lowest energy that is looked at, so no onset is given. A clear window, in which it stays under 1 just above the plasmon, is looked for only where the plasmon lies under 5 eV.", "At 633 nm, by axis, ε is −4.1 + 16i across c and 4.3 + 15i along c. Depending on the polarisation, it reflects 56% across c and 45% along c, a contrast of 10 points by the unrounded values.", "The absorption of a small sphere of it in water has no strong, clear peak between 0.5 and 5 eV, but rises to 39 μm² per μm³ by 5 eV. The sphere's plasmon needs ε₁ near −3.5 and a small ε₂.", "From 1.23 eV to 2.45 eV, ε₁ is negative for one polarisation and positive for another, and that is the widest of several such stretches. But to count as hyperbolic it has to be larger in size than ε₂ in both, and no such range is 0.05 eV wide. Within that stretch it comes nearest at 1.94 eV, where ε is −4.6 + 16i across c and 4.2 + 15i along c."]}, "run_times": {"this_property": ["r²SCAN+rVV10 single point with independent-particle optics (6 atoms, 486 k-points, 54 empty bands): 10 min on 4 vCPUs (AMD EPYC)."]}}